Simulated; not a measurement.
{"series": "a molecule that passivates one dangling bond and frees an H atom (at H185, a dangling bond on C, backed by three Si) in a stack of SiO₂ on the polar faces of 4H-SiC, by the molecule", "what_changes": "the molecule", "about": "These values are gathered from the members' own records, and the series may have further members that aren't given here. A pair of members is compared in the methods that have both. The methods disagree on it if two put it in opposite orders, each by more than any stated margin, and it's otherwise too close to tell if one is within that margin. Signs are counted likewise. A percentage is null where the mean size is within the margin. Agreement between methods doesn't show that they're right.", "quantities": [{"quantity": "the barrier from the start, in eV", "methods_and_checks": ["Plane-wave PAW DFT, with waves that fade out about a cutoff of 510 eV and end at 561, the one k-point (¼, ¼, ¼) and 0.01 eV of Gaussian smearing. A learned potential proposed each route, and r²SCAN and HSE06 each relaxed its ends and its elastic band, unless a member's note says otherwise. The other hybrids are single points on HSE06's path, and the other functionals on r²SCAN's. Each member has its own lowest route, so the partner atoms can differ, as well as what the series changes. A route has a start and an end. Each is this route's own local minimum, with the reactants or the products side by side, and their lowest form can lie well under it. A site alone was relaxed once from the clean stack's structure, with no search for lower forms. Against 10 measured activation energies of H₂'s reaction with dangling bonds and of the H's loss, with zero-point terms, HSE06 was 0.35 eV off on average (16% of their size). That missed our marks, but beat predicting no change between like cases. The others' mean misses were: HISS 0.36 eV (17%), r²SCAN 0.39 eV (18%). At the Si and Ge of a channel, its barriers counted from H₂ in the gas were on average 0.33 eV too low (21%), and its energies to free an H atom 0.48 eV too high (18%). Some of the measured barriers count from H₂ dissolved in the oxide, which could move that first error by 0.1 eV (6%) either way. Those are all in Si, SiGe, SiC or SiO₂, and no other material's, passivant's or step's energy was checked."], "members": [{"member": "HF", "HSE06": 2.65, "HISS": 2.89, "LC-ωPBE": 2.85, "r²SCAN": 2.51, "r²SCAN+rVV10": 2.48, "RPBE": 2.34}, {"member": "H₂", "note": "In r²SCAN another route's end, with the products placed otherwise, lies 0.12 eV under this one's, so the barrier from there is that much higher.", "HSE06": 0.04, "HISS": 0.13, "LC-ωPBE": 0.11, "r²SCAN": 0.05, "r²SCAN+rVV10": 0.05, "RPBE": 0.01}], "agreement": {"margin": 0.05, "all methods": {"on_each_member's_sign": {"agree": 1, "disagree": 0, "too_close_to_tell": 1}, "on_each_pair's_order": {"agree": 1, "disagree": 0}}, "HISS against HSE06": {"on_each_member's_sign": {"agree": 1, "disagree": 0, "too_close_to_tell": 1}, "on_each_pair's_order": {"agree": 1, "disagree": 0}, "mean_difference": 0.165, "mean_absolute_difference_as_percent_of_the_mean_size": 12.3, "mean_absolute_difference_in_changes_between_members_as_percent_of_their_mean_size": 5.7}, "LC-ωPBE against HSE06": {"on_each_member's_sign": {"agree": 1, "disagree": 0, "too_close_to_tell": 1}, "on_each_pair's_order": {"agree": 1, "disagree": 0}, "mean_difference": 0.135, "mean_absolute_difference_as_percent_of_the_mean_size": 10.0, "mean_absolute_difference_in_changes_between_members_as_percent_of_their_mean_size": 5.0}, "r²SCAN against HSE06": {"on_each_member's_sign": {"agree": 1, "disagree": 0, "too_close_to_tell": 1}, "on_each_pair's_order": {"agree": 1, "disagree": 0}, "mean_difference": -0.065, "mean_absolute_difference_as_percent_of_the_mean_size": 5.6, "mean_absolute_difference_in_changes_between_members_as_percent_of_their_mean_size": 5.7}, "r²SCAN+rVV10 against HSE06": {"on_each_member's_sign": {"agree": 1, "disagree": 0, "too_close_to_tell": 1}, "on_each_pair's_order": {"agree": 1, "disagree": 0}, "mean_difference": -0.08, "mean_absolute_difference_as_percent_of_the_mean_size": 6.7, "mean_absolute_difference_in_changes_between_members_as_percent_of_their_mean_size": 6.9}, "RPBE against HSE06": {"on_each_member's_sign": {"agree": 1, "disagree": 0, "too_close_to_tell": 1}, "on_each_pair's_order": {"agree": 1, "disagree": 0}, "mean_difference": -0.17, "mean_absolute_difference_as_percent_of_the_mean_size": 12.6, "mean_absolute_difference_in_changes_between_members_as_percent_of_their_mean_size": 10.7}}}, {"quantity": "the reverse barrier, in eV", "methods_and_checks": ["Plane-wave PAW DFT, with waves that fade out about a cutoff of 510 eV and end at 561, the one k-point (¼, ¼, ¼) and 0.01 eV of Gaussian smearing. A learned potential proposed each route, and r²SCAN and HSE06 each relaxed its ends and its elastic band, unless a member's note says otherwise. The other hybrids are single points on HSE06's path, and the other functionals on r²SCAN's. Each member has its own lowest route, so the partner atoms can differ, as well as what the series changes. A route has a start and an end. Each is this route's own local minimum, with the reactants or the products side by side, and their lowest form can lie well under it. A site alone was relaxed once from the clean stack's structure, with no search for lower forms. Against 10 measured activation energies of H₂'s reaction with dangling bonds and of the H's loss, with zero-point terms, HSE06 was 0.35 eV off on average (16% of their size). That missed our marks, but beat predicting no change between like cases. The others' mean misses were: HISS 0.36 eV (17%), r²SCAN 0.39 eV (18%). At the Si and Ge of a channel, its barriers counted from H₂ in the gas were on average 0.33 eV too low (21%), and its energies to free an H atom 0.48 eV too high (18%). Some of the measured barriers count from H₂ dissolved in the oxide, which could move that first error by 0.1 eV (6%) either way. Those are all in Si, SiGe, SiC or SiO₂, and no other material's, passivant's or step's energy was checked."], "members": [{"member": "HF", "HSE06": 1.09, "HISS": 1.28, "LC-ωPBE": 1.35, "r²SCAN": 0.91, "r²SCAN+rVV10": 0.92, "RPBE": 0.92}, {"member": "H₂", "note": "In r²SCAN another route's end, with the products placed otherwise, lies 0.12 eV under this one's, so the barrier from there is that much higher.", "HSE06": 0.19, "HISS": 0.26, "LC-ωPBE": 0.34, "r²SCAN": 0.14, "r²SCAN+rVV10": 0.15, "RPBE": 0.06}], "agreement": {"margin": 0.05, "all methods": {"on_each_member's_sign": {"agree": 2, "disagree": 0}, "on_each_pair's_order": {"agree": 1, "disagree": 0}}, "HISS against HSE06": {"on_each_member's_sign": {"agree": 2, "disagree": 0}, "on_each_pair's_order": {"agree": 1, "disagree": 0}, "mean_difference": 0.13, "mean_absolute_difference_as_percent_of_the_mean_size": 20.3, "mean_absolute_difference_in_changes_between_members_as_percent_of_their_mean_size": 13.3}, "LC-ωPBE against HSE06": {"on_each_member's_sign": {"agree": 2, "disagree": 0}, "on_each_pair's_order": {"agree": 1, "disagree": 0}, "mean_difference": 0.205, "mean_absolute_difference_as_percent_of_the_mean_size": 32.0, "mean_absolute_difference_in_changes_between_members_as_percent_of_their_mean_size": 12.2}, "r²SCAN against HSE06": {"on_each_member's_sign": {"agree": 2, "disagree": 0}, "on_each_pair's_order": {"agree": 1, "disagree": 0}, "mean_difference": -0.115, "mean_absolute_difference_as_percent_of_the_mean_size": 18.0, "mean_absolute_difference_in_changes_between_members_as_percent_of_their_mean_size": 14.4}, "r²SCAN+rVV10 against HSE06": {"on_each_member's_sign": {"agree": 2, "disagree": 0}, "on_each_pair's_order": {"agree": 1, "disagree": 0}, "mean_difference": -0.105, "mean_absolute_difference_as_percent_of_the_mean_size": 16.4, "mean_absolute_difference_in_changes_between_members_as_percent_of_their_mean_size": 14.4}, "RPBE against HSE06": {"on_each_member's_sign": {"agree": 2, "disagree": 0}, "on_each_pair's_order": {"agree": 1, "disagree": 0}, "mean_difference": -0.15, "mean_absolute_difference_as_percent_of_the_mean_size": 23.4, "mean_absolute_difference_in_changes_between_members_as_percent_of_their_mean_size": 4.4}}}, {"quantity": "the reaction energy, in eV", "methods_and_checks": ["Plane-wave PAW DFT, with waves that fade out about a cutoff of 510 eV and end at 561, the one k-point (¼, ¼, ¼) and 0.01 eV of Gaussian smearing. A learned potential proposed each route, and r²SCAN and HSE06 each relaxed its ends and its elastic band, unless a member's note says otherwise. The other hybrids are single points on HSE06's path, and the other functionals on r²SCAN's. Each member has its own lowest route, so the partner atoms can differ, as well as what the series changes. A route has a start and an end. Each is this route's own local minimum, with the reactants or the products side by side, and their lowest form can lie well under it. A site alone was relaxed once from the clean stack's structure, with no search for lower forms. Against 10 measured activation energies of H₂'s reaction with dangling bonds and of the H's loss, with zero-point terms, HSE06 was 0.35 eV off on average (16% of their size). That missed our marks, but beat predicting no change between like cases. The others' mean misses were: HISS 0.36 eV (17%), r²SCAN 0.39 eV (18%). At the Si and Ge of a channel, its barriers counted from H₂ in the gas were on average 0.33 eV too low (21%), and its energies to free an H atom 0.48 eV too high (18%). Some of the measured barriers count from H₂ dissolved in the oxide, which could move that first error by 0.1 eV (6%) either way. Those are all in Si, SiGe, SiC or SiO₂, and no other material's, passivant's or step's energy was checked."], "members": [{"member": "HF", "HSE06": 1.55, "HISS": 1.62, "LC-ωPBE": 1.49, "r²SCAN": 1.59, "r²SCAN+rVV10": 1.56, "RPBE": 1.42}, {"member": "H₂", "note": "In r²SCAN another route's end, with the products placed otherwise, lies 0.12 eV under this one's, so the barrier from there is that much higher.", "HSE06": -0.15, "HISS": -0.13, "LC-ωPBE": -0.23, "r²SCAN": -0.09, "r²SCAN+rVV10": -0.1, "RPBE": -0.04}], "agreement": {"margin": 0.05, "all methods": {"on_each_member's_sign": {"agree": 1, "disagree": 0, "too_close_to_tell": 1}, "on_each_pair's_order": {"agree": 1, "disagree": 0}}, "HISS against HSE06": {"on_each_member's_sign": {"agree": 2, "disagree": 0}, "on_each_pair's_order": {"agree": 1, "disagree": 0}, "mean_difference": 0.045, "mean_absolute_difference_as_percent_of_the_mean_size": 5.3, "mean_absolute_difference_in_changes_between_members_as_percent_of_their_mean_size": 2.9}, "LC-ωPBE against HSE06": {"on_each_member's_sign": {"agree": 2, "disagree": 0}, "on_each_pair's_order": {"agree": 1, "disagree": 0}, "mean_difference": -0.07, "mean_absolute_difference_as_percent_of_the_mean_size": 8.2, "mean_absolute_difference_in_changes_between_members_as_percent_of_their_mean_size": 1.2}, "r²SCAN against HSE06": {"on_each_member's_sign": {"agree": 2, "disagree": 0}, "on_each_pair's_order": {"agree": 1, "disagree": 0}, "mean_difference": 0.05, "mean_absolute_difference_as_percent_of_the_mean_size": 5.9, "mean_absolute_difference_in_changes_between_members_as_percent_of_their_mean_size": 1.2}, "r²SCAN+rVV10 against HSE06": {"on_each_member's_sign": {"agree": 2, "disagree": 0}, "on_each_pair's_order": {"agree": 1, "disagree": 0}, "mean_difference": 0.03, "mean_absolute_difference_as_percent_of_the_mean_size": 3.5, "mean_absolute_difference_in_changes_between_members_as_percent_of_their_mean_size": 2.4}, "RPBE against HSE06": {"on_each_member's_sign": {"agree": 1, "disagree": 0, "too_close_to_tell": 1}, "on_each_pair's_order": {"agree": 1, "disagree": 0}, "mean_difference": -0.01, "mean_absolute_difference_as_percent_of_the_mean_size": 14.1, "mean_absolute_difference_in_changes_between_members_as_percent_of_their_mean_size": 14.1}}}, {"quantity": "the top's height over the separated reactants, with the site neutral, any molecule in the gas and any carrier at the band edge of 4H-SiC, in eV", "methods_and_checks": ["Plane-wave PAW DFT, with waves that fade out about a cutoff of 510 eV and end at 561, the one k-point (¼, ¼, ¼) and 0.01 eV of Gaussian smearing. A learned potential proposed each route, and r²SCAN and HSE06 each relaxed its ends and its elastic band, unless a member's note says otherwise. The other hybrids are single points on HSE06's path, and the other functionals on r²SCAN's. Each member has its own lowest route, so the partner atoms can differ, as well as what the series changes. A route has a start and an end. Each is this route's own local minimum, with the reactants or the products side by side, and their lowest form can lie well under it. A site alone was relaxed once from the clean stack's structure, with no search for lower forms. Against 10 measured activation energies of H₂'s reaction with dangling bonds and of the H's loss, with zero-point terms, HSE06 was 0.35 eV off on average (16% of their size). That missed our marks, but beat predicting no change between like cases. The others' mean misses were: HISS 0.36 eV (17%), r²SCAN 0.39 eV (18%). At the Si and Ge of a channel, its barriers counted from H₂ in the gas were on average 0.33 eV too low (21%), and its energies to free an H atom 0.48 eV too high (18%). Some of the measured barriers count from H₂ dissolved in the oxide, which could move that first error by 0.1 eV (6%) either way. Those are all in Si, SiGe, SiC or SiO₂, and no other material's, passivant's or step's energy was checked."], "members": [{"member": "HF", "HSE06": 3.37, "HISS": 3.54, "LC-ωPBE": 3.56, "r²SCAN": 3.01, "r²SCAN+rVV10": 2.8, "RPBE": 3.61}, {"member": "H₂", "note": "In r²SCAN another route's end, with the products placed otherwise, lies 0.12 eV under this one's, so the barrier from there is that much higher.", "HSE06": 0.72, "HISS": 0.77, "LC-ωPBE": 0.81, "r²SCAN": 0.66, "r²SCAN+rVV10": 0.54, "RPBE": 1.02}], "agreement": {"margin": 0.05, "all methods": {"on_each_member's_sign": {"agree": 2, "disagree": 0}, "on_each_pair's_order": {"agree": 1, "disagree": 0}}, "HISS against HSE06": {"on_each_member's_sign": {"agree": 2, "disagree": 0}, "on_each_pair's_order": {"agree": 1, "disagree": 0}, "mean_difference": 0.11, "mean_absolute_difference_as_percent_of_the_mean_size": 5.4, "mean_absolute_difference_in_changes_between_members_as_percent_of_their_mean_size": 4.5}, "LC-ωPBE against HSE06": {"on_each_member's_sign": {"agree": 2, "disagree": 0}, "on_each_pair's_order": {"agree": 1, "disagree": 0}, "mean_difference": 0.14, "mean_absolute_difference_as_percent_of_the_mean_size": 6.8, "mean_absolute_difference_in_changes_between_members_as_percent_of_their_mean_size": 3.8}, "r²SCAN against HSE06": {"on_each_member's_sign": {"agree": 2, "disagree": 0}, "on_each_pair's_order": {"agree": 1, "disagree": 0}, "mean_difference": -0.21, "mean_absolute_difference_as_percent_of_the_mean_size": 10.3, "mean_absolute_difference_in_changes_between_members_as_percent_of_their_mean_size": 11.3}, "r²SCAN+rVV10 against HSE06": {"on_each_member's_sign": {"agree": 2, "disagree": 0}, "on_each_pair's_order": {"agree": 1, "disagree": 0}, "mean_difference": -0.375, "mean_absolute_difference_as_percent_of_the_mean_size": 18.3, "mean_absolute_difference_in_changes_between_members_as_percent_of_their_mean_size": 14.7}, "RPBE against HSE06": {"on_each_member's_sign": {"agree": 2, "disagree": 0}, "on_each_pair's_order": {"agree": 1, "disagree": 0}, "mean_difference": 0.27, "mean_absolute_difference_as_percent_of_the_mean_size": 13.2, "mean_absolute_difference_in_changes_between_members_as_percent_of_their_mean_size": 2.3}}}, {"quantity": "the reaction energy between the separated reactants and products, in eV", "methods_and_checks": ["Plane-wave PAW DFT, with waves that fade out about a cutoff of 510 eV and end at 561, the one k-point (¼, ¼, ¼) and 0.01 eV of Gaussian smearing. A learned potential proposed each route, and r²SCAN and HSE06 each relaxed its ends and its elastic band, unless a member's note says otherwise. The other hybrids are single points on HSE06's path, and the other functionals on r²SCAN's. Each member has its own lowest route, so the partner atoms can differ, as well as what the series changes. A route has a start and an end. Each is this route's own local minimum, with the reactants or the products side by side, and their lowest form can lie well under it. A site alone was relaxed once from the clean stack's structure, with no search for lower forms. Against 10 measured activation energies of H₂'s reaction with dangling bonds and of the H's loss, with zero-point terms, HSE06 was 0.35 eV off on average (16% of their size). That missed our marks, but beat predicting no change between like cases. The others' mean misses were: HISS 0.36 eV (17%), r²SCAN 0.39 eV (18%). At the Si and Ge of a channel, its barriers counted from H₂ in the gas were on average 0.33 eV too low (21%), and its energies to free an H atom 0.48 eV too high (18%). Some of the measured barriers count from H₂ dissolved in the oxide, which could move that first error by 0.1 eV (6%) either way. Those are all in Si, SiGe, SiC or SiO₂, and no other material's, passivant's or step's energy was checked."], "members": [{"member": "HF", "HSE06": 2.19, "HISS": 2.19, "LC-ωPBE": 2.13, "r²SCAN": 2.16, "r²SCAN+rVV10": 2.02, "RPBE": 2.47}, {"member": "H₂", "note": "In r²SCAN another route's end, with the products placed otherwise, lies 0.12 eV under this one's, so the barrier from there is that much higher.", "HSE06": 0.08, "HISS": 0.05, "LC-ωPBE": -0.01, "r²SCAN": 0.26, "r²SCAN+rVV10": 0.21, "RPBE": 0.35}], "agreement": {"margin": 0.05, "all methods": {"on_each_member's_sign": {"agree": 1, "disagree": 0, "too_close_to_tell": 1}, "on_each_pair's_order": {"agree": 1, "disagree": 0}}, "HISS against HSE06": {"on_each_member's_sign": {"agree": 1, "disagree": 0, "too_close_to_tell": 1}, "on_each_pair's_order": {"agree": 1, "disagree": 0}, "mean_difference": -0.015, "mean_absolute_difference_as_percent_of_the_mean_size": 1.3, "mean_absolute_difference_in_changes_between_members_as_percent_of_their_mean_size": 1.4}, "LC-ωPBE against HSE06": {"on_each_member's_sign": {"agree": 1, "disagree": 0, "too_close_to_tell": 1}, "on_each_pair's_order": {"agree": 1, "disagree": 0}, "mean_difference": -0.075, "mean_absolute_difference_as_percent_of_the_mean_size": 6.6, "mean_absolute_difference_in_changes_between_members_as_percent_of_their_mean_size": 1.4}, "r²SCAN against HSE06": {"on_each_member's_sign": {"agree": 2, "disagree": 0}, "on_each_pair's_order": {"agree": 1, "disagree": 0}, "mean_difference": 0.075, "mean_absolute_difference_as_percent_of_the_mean_size": 9.3, "mean_absolute_difference_in_changes_between_members_as_percent_of_their_mean_size": 10.0}, "r²SCAN+rVV10 against HSE06": {"on_each_member's_sign": {"agree": 2, "disagree": 0}, "on_each_pair's_order": {"agree": 1, "disagree": 0}, "mean_difference": -0.02, "mean_absolute_difference_as_percent_of_the_mean_size": 13.2, "mean_absolute_difference_in_changes_between_members_as_percent_of_their_mean_size": 14.2}, "RPBE against HSE06": {"on_each_member's_sign": {"agree": 2, "disagree": 0}, "on_each_pair's_order": {"agree": 1, "disagree": 0}, "mean_difference": 0.275, "mean_absolute_difference_as_percent_of_the_mean_size": 24.2, "mean_absolute_difference_in_changes_between_members_as_percent_of_their_mean_size": 0.5}}}]}